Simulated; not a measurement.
{"formula": "PtAu5", "space_group": "Cmmm", "property": "Bader charges", "method": {"name": "r²SCAN, with Bader's analysis of the density", "program": "our DFT code", "known_error": "In our tests on over 100 crystals, our DFT code's and VASP's mean charges of an element differed by 0.01 e in the median, and by about 0.3 e at most, in perchlorates, where our DFT code's match a calculation with all the electrons."}, "notes": ["A Bader charge is not an oxidation state: in a salt it's usually smaller, and in an alloy it also counts how the atoms share the space.", "Our own script averages the atoms' charges, and gives any maximum of the density on a bond between two like atoms of a non-metal or metalloid to those atoms.", "Electrons between the atoms, as in an electride, count as an atom's unless the density has a maximum there.", "The values leave out spin–orbit coupling."], "caution": "The crystal's structure or ground state is in some doubt; see the notes after the results.", "values": {"mean_charges_e": {"Pt": -0.1, "Au": 0.02}, "mean_basin_volumes_Å3": {"Pt": 17.3, "Au": 17.3}}, "structure": {"cell": {"a": 4.894, "b": 14.701, "c": 2.881}, "sites": [["Pt", "2a", 0, 0, 0], ["Au", "2c", 0.5, 0, 0.5], ["Au", "4i", 0, 0.3303, 0], ["Au", "4j", 0, 0.1622, 0.5]], "relaxed_in": "r²SCAN", "starting_structure": "a calculated one from the Alexandria database"}, "ground_state": {"method": "r²SCAN", "program": "our DFT code", "energy_above_hull_meV_per_atom": 25, "magnetic_order": "none"}, "notes_on_the_results": {"notes": ["The remaining notes are on the crystal's structure and ground state.", "Another structure of this formula, one from Alexandria in space group Cmmm too but with its atoms arranged differently, lies 11 meV per atom below the crystal."]}, "run_times": {"this_property": ["Our DFT code, r²SCAN single point with Bader charges (6 atoms, 864 k-points): 39 s on 4 vCPUs (Intel Xeon)."]}}